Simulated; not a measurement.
{"material": "amorphous SiO₂/largely crystalline HfO₂ with an oxide layer of 75% Lu and 25% La", "family": "dipole layers between amorphous silica and largely crystalline hafnia", "design": {"dopant": "La", "codopant": "Lu", "share": 75}, "added_cations_1e14_per_cm2": {"La": 1.81, "Lu": 5.44}, "method": "Learned potentials made this structure. NEP89 quenched the two films, and PET-MAD relaxed them, and then, with every mass set to 25 u, melted the middle of the stack at 5000 K, held it at 3200 K for 4.5 ps, cooled it to 1400 K in 9 ps and then to 100 K, and relaxed it. r²SCAN at 500 eV (PAW, Γ point, dipole correction) then relaxed it for up to 12 steps, towards 0.12 eV/Å. Atoms tagged 0 stayed where the potentials put them, and those tagged 2 moved as one body. The undoped stacks' and crystalline oxides' values were calculated beforehand in the DFT code, with the same PAW files. A threshold shift is the vacuum step of a blank, which is the same stack with a layer of HfO₂, less this stack's.", "check_against_measurements": "This method missed its check: for six elements, differences between mean shifts were 0.32 V off, where 0.25 was allowed and predicting no change gives 0.44. That supports a large change's direction, and not its size. The other quantities are unchecked. No measured shift was compared for Lu.", "limits": "There is no silicon channel, gate metal or fixed charge, and the layer was put at the interface by hand. The potentials have no explicit long-range electrostatics. PET-MAD's energies favour large dipoles more than r²SCAN's do, so it probably exaggerates differences between layers. The slab's free faces can set its gap. The melt's height is fixed by an assumed volume for each oxide, which the added thickness mostly repeats.", "note": "This is one small glass. Its step scatters from glass to glass by 0.6 to 1.2 V, depending on the layer, so only the mean of many is a prediction. A state's shares are as the DFT code divides it among the atoms, and another division would give other shares.", "zero_of_the_shifts": "The blank only adds HfO₂ to HfO₂, which should shift nothing, yet its vacuum step lies 0.26 ± 0.05 V from that of the stack with no layer, for an unknown cause. So the zero of these shifts is unsure by about that much, and those from the blank were mostly more negative than the measured ones.", "threshold_shift_of_all_cells_V": {"mean": -0.294, "standard_error": 0.073, "cells": 128, "mean_from_the_stack_with_no_layer": -0.029}, "r2SCAN": {"vacuum_step_hafnia_less_silica_eV": -1.982, "slab_gap_eV": 3.675, "highest_filled_state_shares": {"Si": 0.04, "O": 0.9, "Hf": 0.0, "Lu": 0.06, "La": 0.0}, "lowest_empty_state_shares": {"Si": 0.0, "O": 0.36, "Hf": 0.58, "Lu": 0.04, "La": 0.02}, "threshold_shift_V": 0.716, "largest_force_left_eV_per_angstrom": 0.093, "dopants": {"La": {"effective_coordination_number": 5.01, "oxygen_bond_angstrom": 2.426, "share_of_its_oxygens_on_Si": 0.2, "share_of_its_oxygens_on_Hf": 0.8}, "Lu": {"effective_coordination_number": 5.22, "oxygen_bond_angstrom": 2.214, "share_of_its_oxygens_on_Si": 0.41, "share_of_its_oxygens_on_Hf": 0.67}}, "Si_O_Si_bridges": 40, "oxygens_on_one_Si": 16, "O_O_bonds": 0}, "structure_from_the_learned_potentials": {"cell_angstrom": [10.5, 10.5, 29.0], "elements": "Si O Si O O O O O O Si O O Si O O O Si O O O Si O O O Si O O O O O Si O Si Si Si Si Si Si O O O O O Si Si O O O Si O O Si O Si Si O O Si O Si O O O O Si O O O O O Si O O O O Hf O O O O Hf O O Hf O Hf Hf O O O O O Hf O Hf O Hf O Hf Hf Hf O Hf O Hf O Hf O Hf O O Hf O O Hf O Hf O O O O O O Hf Hf Hf Hf O O O O Hf O O O O O O O O O Hf O O Lu La O O Lu O Lu O O O Lu O O O O Lu La Lu O O", "tags": "11010110011110111000000011111010111100011100100100101001100110111001000112222112122212121111211211121212221122211211221112111221122222221111221211111111111111111111", "positions_angstrom": [[7.728, 10.15, 11.815], [1.475, 9.896, 16.705], [9.562, 9.841, 6.411], [0.72, 5.431, 10.046], [8.583, 8.67, 5.803], [6.507, 0.776, 11.729], [1.254, 1.078, 11.891], [3.155, 3.699, 7.966], [9.185, 4.072, 5.706], [5.102, 6.778, 13.712], [3.872, 1.494, 11.284], [0.099, 7.054, 11.934], [7.686, 7.862, 9.633], [2.905, 9.26, 7.698], [3.963, 8.161, 9.942], [6.071, 2.879, 10.31], [2.62, 8.838, 9.273], [1.441, 1.63, 7.402], [7.373, 2.01, 5.886], [2.531, 6.176, 7.416], [7.741, 3.559, 6.337], [5.068, 5.57, 7.696], [2.299, 7.861, 5.475], [6.284, 1.317, 8.157], [2.634, 0.438, 11.338], [1.355, 2.995, 9.735], [7.8, 9.291, 10.44], [3.29, 0.029, 14.691], [8.377, 1.909, 9.929], [8.574, 0.166, 7.428], [3.264, 9.189, 13.77], [7.752, 3.458, 7.993], [4.784, 6.845, 10.494], [7.141, 2.38, 9.077], [5.373, 1.987, 11.544], [0.442, 8.6, 16.779], [7.122, 0.737, 6.901], [2.515, 6.272, 5.798], [0.587, 4.054, 7.421], [2.402, 10.318, 9.889], [1.761, 4.084, 12.269], [3.88, 5.628, 9.824], [2.121, 0.061, 5.498], [1.067, 1.28, 5.833], [0.876, 4.045, 10.913], [4.037, 5.784, 5.321], [10.129, 0.573, 5.498], [1.283, 7.95, 9.624], [3.575, 5.255, 8.25], [0.416, 9.106, 6.923], [5.547, 2.851, 12.889], [7.108, 8.424, 6.502], [0.204, 1.521, 14.18], [5.492, 5.781, 6.135], [1.964, 9.177, 6.372], [6.386, 7.01, 10.162], [3.084, 9.685, 12.261], [1.657, 3.068, 8.138], [7.347, 8.009, 8.061], [0.062, 0.545, 12.877], [9.156, 7.159, 9.752], [6.373, 9.893, 6.342], [4.854, 6.585, 12.107], [4.284, 5.651, 14.498], [0.185, 6.936, 10.327], [0.985, 2.749, 5.124], [1.237, 5.369, 5.25], [9.036, 0.699, 12.181], [6.233, 7.219, 5.869], [6.572, 4.59, 5.809], [0.334, 4.105, 5.821], [7.586, 0.535, 15.633], [0.226, 9.51, 13.139], [2.33, 8.172, 22.056], [0.567, 3.238, 23.871], [4.079, 7.058, 22.343], [5.824, 5.652, 21.857], [0.781, 1.666, 20.214], [9.736, 8.753, 17.895], [7.583, 0.432, 23.808], [3.517, 0.058, 16.694], [4.075, 3.242, 23.869], [0.573, 0.43, 23.814], [4.072, 1.807, 22.344], [4.164, 4.099, 19.432], [0.579, 7.055, 22.349], [8.171, 10.255, 17.458], [7.57, 3.241, 23.867], [7.252, 4.652, 19.436], [3.629, 9.662, 18.659], [6.628, 4.036, 15.992], [10.042, 8.394, 15.466], [9.321, 4.391, 23.444], [1.858, 4.959, 18.358], [5.433, 8.542, 18.204], [2.317, 0.395, 21.859], [9.092, 5.435, 19.58], [7.24, 8.417, 16.878], [0.399, 7.646, 13.784], [2.32, 4.39, 23.444], [2.254, 0.239, 19.756], [5.822, 2.923, 22.049], [9.552, 8.703, 19.927], [4.071, 5.682, 23.81], [0.568, 1.805, 22.342], [4.085, 8.49, 23.871], [5.48, 5.509, 19.711], [0.21, 6.793, 20.141], [5.824, 4.392, 23.438], [7.578, 8.491, 23.869], [5.829, 8.175, 22.048], [0.558, 5.09, 16.643], [9.918, 0.952, 17.549], [9.322, 5.651, 21.863], [2.2, 3.281, 19.449], [8.707, 10.383, 19.485], [9.332, 9.643, 23.44], [9.332, 8.173, 22.056], [3.662, 1.717, 20.225], [10.245, 3.774, 19.366], [7.609, 2.077, 20.324], [0.583, 8.488, 23.876], [8.523, 3.167, 13.911], [9.281, 1.928, 19.295], [8.003, 2.625, 15.756], [7.574, 1.807, 22.338], [5.831, 9.64, 23.439], [6.361, 10.237, 18.503], [7.781, 2.019, 17.802], [5.826, 0.398, 21.857], [7.57, 5.684, 23.816], [7.578, 7.058, 22.343], [4.075, 0.432, 23.813], [2.32, 2.919, 22.059], [9.327, 0.398, 21.853], [2.315, 5.647, 21.861], [1.283, 7.241, 17.194], [7.987, 7.274, 20.104], [4.193, 7.133, 20.011], [1.071, 9.141, 19.851], [0.573, 5.68, 23.821], [2.33, 9.641, 23.445], [1.801, 3.651, 15.668], [9.321, 2.925, 22.051], [7.256, 6.105, 16.478], [4.341, 3.486, 14.853], [7.549, 9.218, 13.073], [2.264, 8.013, 14.201], [0.217, 3.78, 13.737], [4.573, 1.698, 16.665], [0.815, 1.698, 16.24], [2.203, 1.746, 18.103], [9.228, 5.756, 17.559], [9.849, 3.404, 16.259], [6.58, 9.134, 14.886], [5.734, 6.491, 17.946], [6.549, 6.892, 14.529], [4.761, 9.036, 16.436], [4.724, 8.426, 13.857], [8.11, 2.719, 11.849], [5.753, 2.03, 18.978], [2.084, 7.052, 19.205], [9.916, 3.716, 11.624], [0.194, 5.756, 14.773]]}, "structure_after_r2SCAN": {"cell_angstrom": [10.5, 10.5, 29.0], "elements": "Si O Si O O O O O O Si O O Si O O O Si O O O Si O O O Si O O O O O Si O Si Si Si Si Si Si O O O O O Si Si O O O Si O O Si O Si Si O O Si O Si O O O O Si O O O O O Si O O O O Hf O O O O Hf O O Hf O Hf Hf O O O O O Hf O Hf O Hf O Hf Hf Hf O Hf O Hf O Hf O Hf O O Hf O O Hf O Hf O O O O O O Hf Hf Hf Hf O O O O Hf O O O O O O O O O Hf O O Lu La O O Lu O Lu O O O Lu O O O O Lu La Lu O O", "tags": "11010110011110111000000011111010111100011100100100101001100110111001000112222112122212121111211211121212221122211211221112111221122222221111221211111111111111111111", "positions_angstrom": [[7.642, 10.266, 11.724], [1.31, 10.038, 16.647], [9.562, 9.841, 6.411], [0.7, 5.497, 9.981], [8.583, 8.67, 5.803], [6.36, 0.82, 11.681], [1.138, 1.195, 11.773], [3.155, 3.699, 7.966], [9.185, 4.072, 5.706], [4.966, 6.904, 13.66], [3.763, 1.615, 11.208], [0.074, 7.077, 11.898], [7.646, 7.927, 9.634], [2.905, 9.26, 7.698], [3.909, 8.225, 9.951], [6.007, 2.94, 10.249], [2.576, 8.899, 9.265], [1.441, 1.63, 7.402], [7.373, 2.01, 5.886], [2.531, 6.176, 7.416], [7.741, 3.559, 6.337], [5.068, 5.57, 7.696], [2.299, 7.861, 5.475], [6.284, 1.317, 8.157], [2.524, 0.558, 11.239], [1.336, 3.035, 9.728], [7.742, 9.397, 10.358], [3.098, 0.152, 14.58], [8.3, 1.911, 9.94], [8.574, 0.166, 7.428], [3.12, 9.305, 13.667], [7.752, 3.458, 7.993], [4.734, 6.909, 10.469], [7.099, 2.402, 9.057], [5.277, 2.066, 11.481], [0.267, 8.749, 16.675], [7.122, 0.737, 6.901], [2.515, 6.272, 5.798], [0.587, 4.054, 7.421], [2.335, 10.408, 9.8], [1.693, 4.163, 12.23], [3.859, 5.67, 9.811], [2.121, 0.061, 5.498], [1.067, 1.28, 5.833], [0.835, 4.119, 10.857], [4.037, 5.784, 5.321], [10.129, 0.573, 5.498], [1.234, 8.026, 9.613], [3.575, 5.255, 8.25], [0.416, 9.106, 6.923], [5.446, 2.942, 12.82], [7.108, 8.424, 6.502], [0.102, 1.648, 14.063], [5.492, 5.781, 6.135], [1.964, 9.177, 6.372], [6.342, 7.086, 10.179], [2.959, 9.8, 12.163], [1.657, 3.068, 8.138], [7.347, 8.009, 8.061], [-0.046, 0.666, 12.766], [9.107, 7.217, 9.777], [6.373, 9.893, 6.342], [4.758, 6.629, 12.076], [4.143, 5.83, 14.502], [0.152, 6.992, 10.29], [0.985, 2.749, 5.124], [1.237, 5.369, 5.25], [8.909, 0.831, 12.147], [6.233, 7.219, 5.869], [6.572, 4.59, 5.809], [0.334, 4.105, 5.821], [7.414, 0.68, 15.483], [0.133, 9.624, 12.992], [2.116, 8.22, 21.893], [0.353, 3.286, 23.708], [3.865, 7.106, 22.18], [5.61, 5.7, 21.694], [0.575, 1.755, 20.056], [9.551, 8.87, 17.778], [7.369, 0.479, 23.645], [3.356, 0.191, 16.554], [3.861, 3.29, 23.706], [0.359, 0.477, 23.651], [3.858, 1.855, 22.182], [3.988, 4.19, 19.282], [0.365, 7.103, 22.186], [7.996, 10.382, 17.3], [7.356, 3.289, 23.704], [7.037, 4.747, 19.273], [3.439, 9.718, 18.506], [6.465, 4.158, 15.862], [9.885, 8.607, 15.343], [9.107, 4.439, 23.281], [1.68, 5.081, 18.259], [5.273, 8.695, 18.022], [2.103, 0.443, 21.696], [8.878, 5.555, 19.421], [7.08, 8.539, 16.744], [0.272, 7.785, 13.703], [2.106, 4.438, 23.281], [2.051, 0.347, 19.576], [5.608, 2.971, 21.886], [9.352, 8.844, 19.803], [3.857, 5.73, 23.648], [0.354, 1.853, 22.179], [3.871, 8.538, 23.708], [5.274, 5.628, 19.546], [0.0, 6.896, 19.996], [5.61, 4.44, 23.275], [7.364, 8.539, 23.706], [5.615, 8.223, 21.885], [0.386, 5.222, 16.545], [9.737, 1.071, 17.398], [9.108, 5.699, 21.7], [2.018, 3.401, 19.327], [8.505, 10.508, 19.321], [9.118, 9.691, 23.277], [9.118, 8.221, 21.893], [3.47, 1.791, 20.072], [10.038, 3.9, 19.233], [7.413, 2.154, 20.172], [0.369, 8.536, 23.714], [8.424, 3.344, 13.814], [9.083, 2.05, 19.136], [7.842, 2.765, 15.622], [7.36, 1.855, 22.175], [5.617, 9.688, 23.276], [6.175, 10.394, 18.321], [7.615, 2.172, 17.651], [5.612, 0.446, 21.694], [7.356, 5.731, 23.653], [7.364, 7.106, 22.18], [3.861, 0.479, 23.65], [2.106, 2.967, 21.896], [9.113, 0.446, 21.69], [2.101, 5.695, 21.698], [1.091, 7.377, 17.078], [7.775, 7.379, 19.943], [3.95, 7.173, 19.941], [0.865, 9.253, 19.732], [0.359, 5.728, 23.658], [2.116, 9.688, 23.282], [1.637, 3.787, 15.54], [9.107, 2.973, 21.888], [7.071, 6.217, 16.365], [4.114, 3.624, 14.705], [7.5, 9.29, 12.96], [2.136, 8.126, 14.13], [0.109, 3.939, 13.659], [4.365, 1.861, 16.519], [0.657, 1.844, 16.125], [2.023, 1.89, 17.965], [9.038, 5.887, 17.425], [9.689, 3.533, 16.16], [6.472, 9.266, 14.731], [5.522, 6.633, 17.804], [6.433, 7.021, 14.418], [4.636, 9.218, 16.256], [4.593, 8.556, 13.74], [8.004, 2.887, 11.779], [5.576, 2.199, 18.818], [1.891, 7.188, 19.09], [9.85, 3.82, 11.527], [0.033, 5.908, 14.698]]}, "run_times": ["melt and quench of 2 cells with the learned potential PET-MAD, 64 runs (164 atoms): 2,063 to 4,478 s each on 4 vCPUs (AMD EPYC, Intel Xeon).", "r²SCAN relaxation, 128 runs (164 atoms): 134 to 1,118 s each on 16 vCPUs (AMD EPYC, Intel Xeon).", "HSE06 single point, 4 runs (164 atoms): 460 to 933 s each on 16 vCPUs (AMD EPYC, Intel Xeon)."]}